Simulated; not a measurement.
{"formula": "TlSn(SO4)2", "space_group": "R-3", "property": "magnetic ground state among collinear orders", "method": {"name": "r²SCAN", "program": "dft", "known_error": "On insulators without a U in our tests, it told rightly whether a magnet has a net moment or is an antiferromagnet in 124 of 135, missed measured ordered moments by 0.4 μB on average, and gave an order to 9 of 22 that really have none. Its competing phases and elements may have used any of our builds. Put on one zero, their energies agreed within 0.13 meV per atom in nine of ten, but about one magnetic run in fifty ended in another state."}, "notes": ["The moments are spins alone, and a site's is that within a sphere whose radius is about 0.4 of its atom's shortest bond.", "A label such as O2 counts that element's sites, in the structure's order.", "The values with spin–orbit coupling rest on a further run, with no atom moved and the spins started along c. All the others leave it out."], "caution": "Some of these results are doubtful; see the notes after them.", "values": {"magnetic_order": "antiferromagnetic", "kind_of_order_is_decided_in_this_method": false, "net_moment_μB_per_formula_unit": 0.0, "site_moments_μB": {"Sn": [0.23, -0.23], "O2": [0.06, -0.06]}, "with_spin_orbit": {"sizes_of_spin_moments_μB": {"Sn": 0.23}}, "without_it_on_the_same_k_points": {"sizes_of_spin_moments_μB": {"Sn": 0.23}}, "list_of_orders": [{"order": "the ground state's order (spins opposed in none of the Sn–Sn pairs at 5.01 Å and all at 8.77 Å)", "energy_meV_per_magnetic_atom": -0.7}, {"order": "parallel spins", "energy_meV_per_magnetic_atom": 0}, {"order": "spins opposed in 2/3 of the Sn–Sn pairs at 5.01 Å and 1/3 at 8.77 Å", "energy_meV_per_magnetic_atom": 2.9}, {"order": "spins opposed in 2/3 of the Sn–Sn pairs at 5.01 Å and 2/3 at 8.77 Å", "energy_meV_per_magnetic_atom": 2.9}]}, "structure": {"cell": {"a": 5.005, "c": 24.839}, "sites": [["Tl", "3a", 0, 0, 0], ["Sn", "3b", 0, 0, 0.5], ["S", "6c", 0, 0, 0.2413], ["O", "6c", 0, 0, 0.2998], ["O", "18f", 0.0049, 0.2831, 0.2206]], "relaxed_in": "r²SCAN", "starting_structure": "a calculated one from the Alexandria database"}, "ground_state": {"method": "r²SCAN", "program": "dft", "energy_above_hull_meV_per_atom": 62}, "notes_on_the_results": {"notes": ["By their coarse meshes of k-points, the list's energies can be several meV off.", "The magnetic order is undecided, since the lowest states are too close to rank with confidence. One of them has a net moment of 1.0 μB per formula unit, and the values are for another. Spins are parallel out to 8.67 Å, and opposed in all of the Sn–Sn pairs at 8.77 Å and in none at 10.01 Å. The spins form alternating (001) layers, 8.3 Å apart.", "This is the lowest state found from five collinear starts. The list's distances and energies, per Sn, are from rougher runs with fewer k-points, on the structure relaxed from parallel spins. With the full k-points, and relaxed only where that promised a gain, this state lies 0.7 meV per Sn below parallel spins. Relaxing this order promised next to no gain, so its structure is the one to which the parallel start relaxed. The gap depends on the order: in r²SCAN and on the same k-points, another state, with a net moment of 1.0 μB per formula unit, has a gap that is 0.14 eV narrower. The list leaves out the state without moments, which lies at +155.", "Where a spin is spread over several atoms, as here, the gap in r²SCAN was typically about half of HSE06's in our tests."]}}